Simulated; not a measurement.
{"formula": "LuCu5", "space_group": "F-43m", "property": "surface energy and work function", "of": {"face": "(1 1 0)", "terminations": ["2 Cu, with LuCu3 at 1.22 Å beneath it as cut", "LuCu3, with 2 Cu at 1.22 Å beneath it as cut"]}, "method": {"name": "r²SCAN on a slab", "program": "our DFT code", "known_error": "In our r²SCAN tests, work functions were 0.2 eV too low on average and up to 0.7 (37 faces of 16 crystals), and five elements' mean surface energies within 21% of measurement; compounds' are untested."}, "notes": ["The surface stress is rough: in our test on one face of a metal, it went from 0.8 to 1.9 N/m with the mesh and the thickness.", "The cut breaks 38.6 Cu–Cu (2.42 to 2.86 Å) and 26.7 Lu–Cu (2.86 to 2.99 Å) bonds per nm², for the two new faces together.", "The slab's two sides differ, so its energy and stress are their means, and any pair of numbers is in the order of the terminations.", "The slab is bare and stoichiometric. A learned potential (PET-OMat) chose its cut and starting positions, from which r²SCAN relaxed it, with its middle held. A reconstruction may have been missed, and no other thickness was tried."], "values": {"mean_surface_energy_J_per_m2": 1.71, "work_function_eV": [4.3, 3.51], "mean_tensile_surface_stress_averaged_over_directions_N_per_m": 1.3, "outer_atoms_move_out_from_slab_middle_A": [{"Cu": -0.07}, {"Lu": -0.09, "Cu": {"least": -0.39, "greatest": -0.09}}]}, "structure": {"cell": {"a": 6.906}, "sites": [["Lu", "4a", 0, 0, 0], ["Cu", "4c", 0.25, 0.25, 0.25], ["Cu", "16e", 0.624, 0.624, 0.624]], "relaxed_in": "r²SCAN", "starting_structure": "a calculated one from the Materials Project", "slab": {"atoms": 30, "thickness_A": 12.2, "surface_cell": {"a": 4.88, "b": 6.91, "gamma": 90.0}}}, "ground_state": {"method": "r²SCAN", "program": "our DFT code", "energy_above_hull_meV_per_atom": 0, "magnetic_order": "none"}, "notes_on_the_results": {"notes": ["Another cut of this face gives 1.73 J/m².", "The remaining notes are on the crystal's structure and ground state.", "An estimate puts this formula's other structure higher. It rests on a stored DFT result in VASP's r²SCAN, shifted by a fit to the scale of our DFT code's r²SCAN. Only the shift depends on a structure that a learned potential relaxed."]}, "run_times": {"this_property": ["The learned potential PET-OMat, first guess at the structure, which DFT may not use (6 atoms): 11 s on 4 vCPUs (AMD EPYC).", "The learned potential PET-OMat, screening and relaxations of candidate slabs, 3 runs (at most 112 atoms): from 43 s (1 face) to 2.8 min (7 faces) on 16 vCPUs (AMD EPYC), summing to 4.3 min.", "Our DFT code, r²SCAN relaxation in a fixed cell, 7 runs (cell with vacuum): from 15 s (24 atoms, 64 k-points, 4 steps) to 5.2 min (60 atoms, 32 k-points, 4 steps) on 16 vCPUs, summing to 13 min.", "Our DFT code, r²SCAN single point, 9 runs: from 16 s (24 atoms, 144 k-points, cell with vacuum) to 5.1 min (60 atoms, 72 k-points, cell with vacuum) on 16 vCPUs, summing to 13 min.", "Our DFT code, r²SCAN single point, 3 runs (6 atoms): from 2.4 min (2,448 k-points) to 4.5 min (2,592 k-points) on 4 vCPUs (Intel Xeon), summing to 9.6 min.", "Together these used 8.6 vCPU-hours.", "These runs were for 7 cuts of its faces together."]}}